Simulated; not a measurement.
{"formula": "Na4YSc3Se8", "space_group": "R-3m", "property": "orbital make-up of the electronic states", "method": {"name": "r²SCAN, with Löwdin's projections of the states", "program": "our DFT code", "known_error": "In our tests on 61 crystals, our DFT code and VASP agreed within 0.05 eV on a centre and 1 point on a share nine times in ten, but another choice of orbitals often changes a share by 10 to 60% of itself, and typically moves a centre by 0.1 eV, or by 0.3 for an early metal's d and 0.7 for a metal's p."}, "notes": ["Our DFT code projects the states on free atoms' orbitals, made orthogonal by Löwdin's method, and our own script averages over energy, so counts and shares are approximate.", "A shell's centre is the mean energy of the middle 80% of its filled states, over all its element's atoms, and its marks are the means around their 10% and 90% points. Its count includes its share of the bonds, so a formally empty shell has one too.", "Energies are from the valence-band top, and states are counted down to −17 eV. A shell may have gaps between its marks, so its centre is a mean and needn't be a level. Weight in a distant band can pull a mark far out, and the centre too.", "The shares of the highest filled and the lowest empty state are means over any states that are degenerate with them. Those within 0.3 eV can differ, since a flatter band nearby can outweigh that state.", "The rest of the states lies in shells that aren't named, such as most elements' outer s, or in no orbital, as between the atoms. Most metals' empty p shells aren't projected on, so their neighbours' counts and shares take in part of that weight.", "The d shells of Y and Sc are wide enough to take in part of the neighbours' states, so their weight in the filled states can be too high.", "These states are calculated without spin–orbit coupling, which would split Se 4p.", "The remaining notes are on the crystal's structure and ground state.", "The gap in r²SCAN is typically 20 to 30% too narrow, by our tests."], "structure": {"cell": {"a": 7.962, "c": 20.681}, "sites": [["Na", "3a", 0, 0, 0], ["Na", "9e", 0.5, 0, 0], ["Y", "3b", 0, 0, 0.5], ["Sc", "9d", 0.5, 0, 0.5], ["Se", "6c", 0, 0, 0.2393], ["Se", "18h", 0.1614, 0.8386, 0.0921]], "relaxed_in": "r²SCAN", "starting_structure": "a calculated one from the Alexandria database"}, "values": {"filled_shells": {"Y 4d": {"electrons_per_atom": 1.8, "centre_eV": null, "lower_mark_eV": null, "upper_mark_eV": -1.3}, "Sc 3d": {"electrons_per_atom": 1.6, "centre_eV": null, "lower_mark_eV": null, "upper_mark_eV": -1.2}, "Se 4p": {"electrons_per_atom": 4.9, "centre_eV": -1.96, "lower_mark_eV": -3.3, "upper_mark_eV": -0.8}}, "shares_within_0.3_eV_of_the_valence_band_top_percent": {"Se 4p": 96, "Sc 3d": 2, "Y 4d": 1, "the rest": 1}, "shares_within_0.3_eV_of_the_conduction_band_bottom_percent": {"Sc 3d": 76, "Y 4d": 9, "Se 4p": 7, "the rest": 8}, "shares_of_the_highest_filled_state_percent": {"Se 4p": 99, "the rest": 1}, "shares_of_the_lowest_empty_state_percent": {"Sc 3d": 76, "Y 4d": 10, "Se 4p": 6, "the rest": 8}}, "ground_state": {"method": "r²SCAN", "program": "our DFT code", "energy_above_hull_meV_per_atom": 8, "magnetic_order": "none"}, "notes_on_the_results": {"notes": ["Part of Y 4d lies far down, among the s bands, which pull its lower mark down to −11.4 eV, and can pull its centre too, which comes out at −3.12 eV, so neither is given as a value.", "Part of Sc 3d lies far down, among the s bands, which pull its lower mark down to −7.7 eV, and can pull its centre too, which comes out at −2.18 eV, so neither is given as a value."]}, "run_times": {"this_property": ["Our DFT code, r²SCAN single point with density of states (16 atoms, 4×4×4 k-mesh, 9×9×9 k-mesh for the density of states): 13 s on 16 vCPUs (AMD EPYC)."]}}